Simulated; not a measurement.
{"formula": "HgCr4Se8", "space_group": "F-43m", "property": "magnetocrystalline anisotropy and orbital moments", "method": {"name": "r²SCAN with spin–orbit coupling, by second variation with a local stand-in for r²SCAN's exchange–correlation kernel in the spins' response", "program": "dft", "known_error": "We haven't tested its orbital moments against measurements."}, "notes": ["Orbital moments are means over a site's atoms, within atomic spheres, in second variation, and positive where parallel to the atom's spin.", "The finest k-mesh has 125 points, with 162 empty bands and a smearing of 0.1 eV.", "An element's sites are numbered as they come in the structure.", "The remaining notes are on the crystal's structure and ground state.", "Without a U, r²SCAN can turn an insulating sulfide or selenide with moments into a metal, as r²SCAN did GaV₄S₈ in our tests, though most such metals had no gap in HSE06 either.", "r²SCAN can give a metal moments that are too large, or that the real one lacks, and can choose the wrong order."], "structure": {"cell": {"a": 10.54}, "sites": [["Hg", "4a", 0, 0, 0], ["Cr", "16e", 0.3823, 0.3823, 0.3823], ["Se", "16e", 0.1407, 0.1407, 0.1407], ["Se", "16e", 0.6191, 0.6191, 0.6191]], "relaxed_in": "r²SCAN", "starting_structure": "a calculated one from the Alexandria database"}, "values": {"anisotropy_constant_MJ_per_m3": null, "spin_magnetisation_T": 0.41, "orbital_moments_μB": {"spins along a": {"Hg": 0.008, "Cr": -0.013, "Se1": 0.004, "Se2": 0.009}}}, "ground_state": {"method": "r²SCAN", "program": "dft", "energy_above_hull_meV_per_atom": 37, "magnetic_order": "ferromagnetic"}, "notes_on_the_results": {"notes": ["Spin–orbit coupling is added to the collinear state by second variation. In r²SCAN the spin moments within atomic spheres are Cr 2.83, Se1 −0.20, Se2 −0.23 μB.", "The crystal and its order are cubic, so to second order in the coupling no direction is favoured. The fourth-order constant that is left isn't calculated. In a metal it is usually some hundredths of a MJ/m³, but can be much more where an atom has a large orbital moment."]}, "run_times": {"this_property": ["r²SCAN single point with force-theorem magnetic anisotropy (13 atoms, 5×5×5 k-mesh, spin-polarised): 2.0 min on 4 vCPUs (Intel Xeon)."]}}